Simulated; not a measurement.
{"formula": "C14H12Br2O2", "space_group": "P-1", "property": "refractive index and optical absorption", "method": {"name": "r²SCAN+rVV10 by independent particles, moved to HSE06's gap, without excitons, local fields, phonons or spin–orbit coupling", "program": "dft", "known_error": "In our tests on three crystals of molecules or rare-gas atoms the refractive index was 6 to 9% too high, partly because their relaxed cells are denser than the measured ones."}, "notes": ["Local fields, which are strong in a molecule or a molecular ion, would lower the index most along its bonds, and can halve the birefringence, though they hardly changed a carbonate's.", "The onsets rest on HSE06's gap, which is too narrow in such crystals, and leave out excitons, which lower a real edge and so take back much of that error, or reverse it. In our two tests, that gap lay 0.3 and 0.4 eV above the measured edge of absorption.", "Coordinates of k are in the reciprocal axes of the conventional cell.", "The remaining notes are on the crystal's structure and ground state.", "In a crystal of molecules, the gap in r²SCAN+rVV10 was typically 35 to 45% narrower than by G₀W₀ in our tests."], "caution": "Some of these results are doubtful; see the notes after them.", "structure": {"cell": {"a": 8.042, "b": 8.743, "c": 9.597, "alpha": 73.72, "beta": 80.7, "gamma": 72.45}, "sites": [["C", "2i", 0.0182, 0.1808, 0.1709], ["C", "2i", 0.0555, 0.6705, 0.0718], ["C", "2i", 0.0788, 0.2152, 0.8731], ["C", "2i", 0.09, 0.688, 0.9185], ["C", "2i", 0.1545, 0.0604, 0.1185], ["C", "2i", 0.1652, 0.5303, 0.1745], ["C", "2i", 0.1854, 0.0775, 0.9641], ["C", "2i", 0.1829, 0.3592, 0.4142], ["C", "2i", 0.2376, 0.5724, 0.8511], ["C", "2i", 0.2608, 0.9207, 0.21], ["C", "2i", 0.3208, 0.9543, 0.9123], ["C", "2i", 0.3088, 0.4136, 0.4779], ["C", "2i", 0.392, 0.8058, 0.1554], ["C", "2i", 0.4229, 0.8225, 1.0041], ["H", "2i", 0.0045, 0.8331, 0.7124], ["H", "2i", 0.1022, 0.2308, 0.7565], ["H", "2i", 0.0831, 0.3207, 0.4964], ["H", "2i", 0.2259, 0.6007, 0.7344], ["H", "2i", 0.2378, 0.4435, 0.8989], ["H", "2i", 0.2398, 0.5184, 0.5243], ["H", "2i", 0.2508, 0.2593, 0.3614], ["H", "2i", 0.3641, 0.5836, 0.868], ["H", "2i", 0.3722, 0.3112, 0.5641], ["H", "2i", 0.4105, 0.4477, 0.3955], ["H", "2i", 0.4713, 0.7, 0.2279], ["H", "2i", 0.5245, 0.7296, 0.9618], ["O", "2i", 0.0827, 0.4957, 0.308], ["O", "2i", 0.3134, 0.454, 0.1431], ["Br", "2i", 0.2203, 0.8878, 0.4156], ["Br", "2i", 0.362, 0.9662, 0.7094]], "relaxed_in": "r²SCAN+rVV10", "starting_structure": "a measured one from the Crystallography Open Database"}, "values": {"refractive_index_at_long_wavelengths": 1.88, "electronic_permittivity": 3.54, "refractive_index_at_589_nm": 1.96, "refractive_index_at_589_nm_by_polarisation": {"at 35° from a": 1.59, "nearly perpendicular to the ab plane": 2.09, "at 53° from b": 2.16}, "birefringence_at_long_wavelengths": 0.468, "birefringence_at_589_nm": 0.568, "abbe_number": 13, "onset_of_direct_absorption_at_1_per_μm_eV": 3.37, "onset_above_band_gap_eV": 0.06, "onset_of_direct_absorption_at_10_per_μm_eV": 3.49, "direct_absorption_at_589_nm_per_μm": 0, "efficiency_of_an_ideal_solar_cell_0.5_μm_thick_by_direct_absorption_percent": 1.8}, "ground_state": {"method": "r²SCAN+rVV10", "program": "dft", "energy_above_hull_meV_per_atom": 184, "magnetic_order": "none"}, "notes_on_the_results": {"notes": ["Every transition is moved up by 0.67 eV, which makes the least direct gap 3.34 eV, as in HSE06. The band gap in HSE06 is 3.31 eV, and without phonons nothing is absorbed between the two.", "The transition across r²SCAN+rVV10's least direct gap, at a point near k = (0.54, 0.25, 0.42), is weak: its Kane energy 2|p|²/m is 0.07 eV, as a mean over polarisations. The first transition at that point whose mean Kane energy is 1 eV or more lies 0.20 eV higher.", "Some polarisation reaches 1 per μm at 3.34 eV, but from 3.89 to 4.17 eV none does, and only at 4.34 eV do they all. The first polarisation lies at 24° from c and the last at 25° from a, 69° apart. In between, the strongest absorption falls back to 0.00 per μm, at 4.02 eV.", "Up to 10 eV, the mean ε₂, smoothed by 0.1 eV, has 5 peaks, of which the lowest in energy and the most prominent are 2.8 at 3.6 eV, 8.2 at 4.5 eV, 3.0 at 5.4 eV and 1.9 at 8.3 eV.", "A weaker band lies below the main absorption, and the onset at 1 per μm may be either's.", "The remaining notes are on the crystal's structure and ground state.", "Its volume ends 7% smaller than in the measured structure from which it began. The calculation leaves out thermal and zero-point expansion."]}, "run_times": {"this_property": ["HSE06 single point with band energies (60 atoms, 18 k-points, bands at 7 k-points): 58 s on 32 vCPUs (Intel Xeon).", "r²SCAN+rVV10 single point with independent-particle optics (60 atoms, 36 k-points, 241 bands, k·p interpolation between the k-points): 76 s on 16 vCPUs (Intel Xeon).", "r²SCAN+rVV10 single point with independent-particle optics (60 atoms, 36 k-points, 1 k-point for the optics, 85 empty bands): 45 s on 16 vCPUs (Intel Xeon).", "Together these used 63 vCPU-minutes."]}}